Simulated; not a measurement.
{"fragment": "CCHCH2CHCCH2CH2CO", "formula": "C8H8O", "face": "Pt(111)", "about": "Part of a network of reactions for the thermal atomic layer deposition of Pt on itself. The slab was cut from the crystal at rev-vdW-DF2's lattice (a = 3.954 Å), and is 6.8 Å thick, with its lowest 50% of atoms held. In rev-vdW-DF2's tests of this slab with Cl, CO and an adatom, a finer k-mesh than the energies' moved an energy of adsorption by up to 0.02 eV (1.5%), a wider cell (where the site was the same) by 0.03 eV (1.7%), and more held layers by 0.04 eV (2.7%), where the percentages are of those energies' mean size.", "method": "Plane-wave PAW DFT. rev-vdW-DF2 made the structures and vibrations, from starts that learned potentials proposed, and r²SCAN+rVV10, optB88-vdW and RPBE are single points on those structures. optB88-vdW is close kin to rev-vdW-DF2, so their agreement shows little, and RPBE has no dispersion, so it binds large fragments too weakly. A star marks what is adsorbed. Each fragment is alone in its cell on a clean face, where a film that grows is crowded and rough. Energies are electronic, with no zero-point energy unless they say so. The slab is Pt76, with its lowest 38 atoms held, in a cell of 1.29 nm² by 25 Å, with a dipole correction. Its k-mesh is 2×2 shifted for structures and 3×3 shifted for energies, which are extrapolated from a Gaussian smearing of 0.2 eV. Each energy had a search for lower electronic states. rev-vdW-DF2's also tested for a magnet, and the other methods have spin only where it found one. Free molecules and solids were relaxed in rev-vdW-DF2 too, in cells and meshes of their own, and each method has one cutoff for them and the slab. Atoms count as bonded within 1.22 times the sum of their covalent radii plus 0.1 Å, and hollows of different stacking aren't told apart. Wavenumbers are with the slab held still, so by the reduced mass the stretch of a bond to one of its atoms is too low, by up to about half where that atom is much the lighter.", "search": "The learned potential PET-MAD relaxed 112 starts, which were made by docking it at random sites. It then tried 96 changes to the lowest. Another learned potential relaxed 144 more starts. DFT relaxed 3 of the proposed structures.", "known_errors": ["Against 9 binding energies of H, O and small molecules on Ru, Rh and Ir, derived from measurements, the mean absolute error was 0.33 eV (29% of the mean size) in rev-vdW-DF2, 0.49 (43%) in r²SCAN+rVV10, 0.33 (29%) in optB88-vdW and 0.29 (25%) in RPBE. In rev-vdW-DF2, all of them were too strong. RPBE's error is mostly that of NH₃ and two alkanes, which it binds too weakly or not at all. In rev-vdW-DF2, 7 differences between them of over 0.2 eV (0.61 on average) were 25% off, and 100% had the right sign. So rev-vdW-DF2 missed our pass mark (0.2 eV and 25%, with differences under 50% off and 85% right in sign). Trends between faces are barely tested. No measured case had a halogen, a precursor or a large ligand, or was on Mo or a compound.", "A random 75 early fragments were searched again, about three times as hard and from another seed. In rev-vdW-DF2 that found a state over 0.1 eV lower (3% of a mean formation energy) in 6 of them, by at most 0.8 eV. The larger ones among them had had about 50 to 65 starts on PET-MAD, where later ones have 112."], "first_starts_that_became_something_else_on_PET-MAD": {"CCHCH2CCCH2CH2CO* + H*": 6, "cyclo[C(CH2CH2CO)CCHCH2CH]*": 4, "CHCCH2CHCCH2CH2CO*": 2, "cyclo[C(CHCH2CHC)CH2CH2CO]*": 2, "others": 7}, "formation_energy_eV": {"reaction": "8 CH4(g) + H2O(g) → CCHCH2CHCCH2CH2CO* + 13 H2(g)", "rev-vdW-DF2": 6.96, "r²SCAN+rVV10": 7.47, "optB88-vdW": 7.05, "RPBE": 10.21, "range": "3.25 eV, 41% of their mean size (0.51 eV without RPBE)", "signs": "agree"}, "in_rev-vdW-DF2": {"bonded": "C to 3 Pt; C to 1 Pt (×3); C to 2 Pt", "bonds_to_the_slab_Å": {"C1–Pt(s)": [1.97, 2.0, 2.12], "C2–Pt(s)": [2.19], "C7–Pt(s)": [2.08], "C9–Pt(s)": [2.06, 2.12], "C16–Pt(s)": [1.99]}, "own_bonds_Å": {"C1–C2": 1.41, "C2–C4": 1.51, "C4–C7": 1.53, "C7–C9": 1.49, "C9–C10": 1.52, "C10–C13": 1.53, "C13–C16": 1.52, "C16–O17": 1.21}, "bader_charge_e": -0.18, "bader_charges_e": {"C1": -0.25, "C2": -0.04, "C4": 0.05, "C7": -0.04, "C9": -0.12, "C10": 0.05, "C13": 0.03, "C16": 0.91, "O17": -1.06}, "work_function_eV": {"clean": 5.95, "with_it": 4.86}, "d_band_centre_of_the_bonded_atoms_when_clean_eV": -2.18, "largest_move_of_a_slab_atom_Å": 0.27, "wavenumbers_cm-1": "71 92 155 204 226 261 296 306 343 377 390 422 437 490 540 586 604 629 728 780 834 844 884 903 931 982 988 1015 1052 1092 1137 1158 1176 1216 1219 1276 1301 1307 1359 1389 1399 1406 1664 2857 2893 2922 2925 2935 2964 2990 3025", "poses_and_their_eV_above_it_on_the_structures_mesh": [["C to 3 Pt; C to 1 Pt (×3); C to 2 Pt", 0.0], ["C to 3 Pt; C to 1 Pt (×3); C to 2 Pt", 0.03], ["C to 3 Pt; C to 1 Pt (×3); C to 2 Pt; O to 1 Pt", 0.44]], "structure_Å": "C1 0.00 0.00 1.16; C2 -0.73 0.77 2.10; H3 -0.18 1.54 2.66; C4 -2.00 0.28 2.75; H5 -1.75 -0.10 3.77; H6 -2.67 1.14 2.91; C7 -2.77 -0.81 2.00; H8 -3.73 -1.01 2.52; C9 -2.04 -2.09 1.74; C10 -1.61 -2.80 3.01; H11 -2.45 -2.70 3.73; H12 -0.77 -2.23 3.45; C13 -1.23 -4.28 2.98; H14 -1.01 -4.62 4.00; H15 -2.07 -4.87 2.57; C16 0.00 -4.56 2.14; O17 1.07 -4.85 2.62; Pt(s) 1.67 0.21 0.13; Pt(s) -0.66 -1.63 0.21; Pt(s) -1.06 1.47 0.05; Pt(s) -3.27 -0.30 0.05; Pt(s) -2.92 -3.15 0.20; Pt(s) -0.26 -4.37 0.17"}, "run_times": ["a search for a fragment's poses with the learned potential PET-MAD (93 atoms): 785 s on 16 vCPUs (AMD EPYC).", "relaxations with a learned potential, and not DFT (93 atoms): 15 s on one shared H100.", "rev-vdW-DF2 relaxation of a slab, 4 runs (76 to 93 atoms): 85 to 242 s each on 16 vCPUs (AMD EPYC, Intel Xeon).", "rev-vdW-DF2 single point on a slab, with a search for lower electronic states, 3 runs (76 to 93 atoms): 26 to 688 s each on 16 vCPUs (AMD EPYC, Intel Xeon).", "r²SCAN+rVV10 single point on a slab, with a search for lower electronic states, 2 runs (76 to 93 atoms): 201 to 219 s each on 16 vCPUs (AMD EPYC).", "optB88-vdW single point on a slab, with a search for lower electronic states, 2 runs (76 to 93 atoms): 106 to 181 s each on 16 vCPUs (AMD EPYC, Intel Xeon).", "RPBE single point on a slab, with a search for lower electronic states, 2 runs (76 to 93 atoms): 88 to 150 s each on 16 vCPUs (Intel Xeon).", "rev-vdW-DF2 force constants of an adsorbate by finite differences in the DFT code, 3 runs (93 atoms): 1,675 to 2,771 s each on 16 vCPUs (Intel Xeon)."]}